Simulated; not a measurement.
{"formula": "Ti4Ni3Zn", "space_group": "R-3m", "property": "plasma frequency and Fermi velocity", "method": {"name": "r²SCAN", "program": "The DFT code and BoltzTraP2 26.3.1", "known_error": "In our tests on 28 metals, its plasma frequencies missed the measured ones by 13% in the median and were mostly too high, most of all in the magnets Fe and FeSn, at 1.7 and 2.6 times the measured."}, "notes": ["BoltzTraP2 interpolated the bands from 5457 irreducible k-points. The sums over the Fermi surface are at 300 K, without spin–orbit coupling, averaged over magnetic domains. The plasma frequency is Drude's, unscreened. All electrons are taken to have one mean free path λ, which isn't calculated. Correlations that make electrons heavier are left out.", "These are the figures of the magnetic order that is given, and can change much with that order.", "The remaining notes are on the crystal's structure and ground state.", "r²SCAN can give a metal moments that are too large, or that the real one lacks, and can choose the wrong order."], "caution": "The crystal's structure or ground state is in some doubt; see the notes after the results.", "values": {"plasma_frequency_eV": 2.63, "rms_fermi_velocity_1e5_m_per_s": 2.04, "resistivity_times_mean_free_path_1e-16_ohm_m2": 15.5, "lowest_plasma_frequency_eV": 2.26, "highest_plasma_frequency_eV": 2.8, "resistivity_times_mean_free_path_along_best_axis_1e-16_ohm_m2": 13.8, "resistivity_times_mean_free_path_along_worst_axis_1e-16_ohm_m2": 20.5}, "structure": {"cell": {"a": 4.27, "c": 21.086}, "sites": [["Ti", "6c", 0, 0, 0.1186], ["Ti", "6c", 0, 0, 0.3701], ["Ni", "3a", 0, 0, 0], ["Ni", "6c", 0, 0, 0.2377], ["Zn", "3b", 0, 0, 0.5]], "relaxed_in": "r²SCAN", "starting_structure": "a calculated one from the Alexandria database"}, "ground_state": {"method": "r²SCAN", "program": "dft", "energy_above_hull_meV_per_atom": 66, "magnetic_order": "antiferromagnetic"}, "notes_on_the_results": {"notes": ["The plasma frequency is 2.80 eV in the ab plane and 2.26 along c, with a root mean square of 2.63. On their own k-mesh, these sums have 0.88 states per eV and atom at the Fermi level.", "The resistivity times λ is 13.8 × 10⁻¹⁶ Ω m² in the ab plane and 20.5 along c, with a harmonic mean of 15.5.", "The remaining notes are on the crystal's structure and ground state.", "In its magnetic order, a distortion strains the crystal by up to 2.2% and shifts atoms by up to 0.06 Å, which is averaged out in the structure that is given."]}, "run_times": {"this_property": ["r²SCAN single point with band energies, 27 runs (16 atoms, 432 k-points, spin-polarised): from 54 s (bands at 112 k-points) to 1.8 min (bands at 320 k-points) on 16 vCPUs, summing to 38 min.", "BoltzTraP2, band interpolation and Boltzmann transport, 4 runs (16 atoms, 26 bands): from 7 s (282 irreducible k-points) to 24 s (1,968 irreducible k-points) on 4 vCPUs (AMD EPYC), summing to 48 s.", "BoltzTraP2, band interpolation and Boltzmann transport (16 atoms, 26 bands, 5,457 irreducible k-points): 80 s on 32 vCPUs (AMD EPYC).", "Together these used 11 vCPU-hours."]}}